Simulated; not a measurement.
{"formula": "Sc6PdTe2", "space_group": "P-62m", "property": "relaxed structure and formation energy", "method": {"name": "r²SCAN", "program": "dft", "known_error": "On compounds other than oxides and halides in our tests, it missed measured formation enthalpies by 0.06 eV per atom and volumes by 1.6% on average. Its competing phases and elements may have used any of our builds. Put on one zero, their energies agreed within 0.13 meV per atom in nine of ten, but about one magnetic run in fifty ended in another state."}, "notes": ["A learned potential took the relaxation's first steps, and DFT finished it. No distortion of lower symmetry was looked for, except any that an order of spins or orbitals brings, so the crystal may be unstable against one.", "The values with spin–orbit coupling rest on a further run, with no atom moved and the spins started along c. All the others leave it out.", "The hull is built from a list of measured and predicted phases of these elements, in the same method. Most of those were relaxed by a learned potential and then loosely by DFT, which in a few left the potential's cell as it was.", "In our tests the cohesive energies of 22 transition metals missed by 0.4 eV per atom on average, and a compound carries its elements' errors in proportion.", "The states at the Fermi level are averaged over about 0.1 eV.", "A label such as Sc1 counts that element's sites, in the structure's order.", "The formation energy is relative to hcp Sc (ferromagnetic in r²SCAN, unlike the real metal; the moments lower that metal by about 40 meV per Sc atom), fcc Pd (ferromagnetic in r²SCAN, unlike the real metal; the moments lower that metal by about 10 meV per Pd atom) and trigonal Te."], "caution": "Some of these results are doubtful; see the notes after them.", "structure": {"cell": {"a": 7.817, "c": 3.781}, "sites": [["Sc", "3f", 0.3949, 0, 0], ["Sc", "3g", 0.7531, 0, 0.5], ["Pd", "1a", 0, 0, 0], ["Te", "2d", "1/3", "2/3", 0.5]], "relaxed_in": "r²SCAN", "before_relaxation": {"source": "a calculated one from the Alexandria database", "space_group": "P-62m", "cell": {"a": 7.845, "c": 3.766}, "sites": [["Sc", "3f", 0.3956, 0, 0], ["Sc", "3g", 0.7512, 0, 0.5], ["Pd", "1a", 0, 0, 0], ["Te", "2d", "1/3", "2/3", 0.5]]}}, "values": {"formation_energy_eV_per_atom": -0.83, "energy_above_hull_meV_per_atom": 7, "cohesive_energy_eV_per_atom": 4.48, "band_gap_eV": 0.0, "states_at_fermi_level_per_eV_per_atom": 1.02, "unenhanced_sommerfeld_coefficient_mJ_per_K2_per_mol_of_atoms": 2.41, "density_g_per_cm3": 5.24, "volume_Å3_per_atom": 22.23, "magnetic_order": "ferromagnetic", "kind_of_order_is_decided_in_this_method": false, "net_moment_μB_per_formula_unit": 0.4, "formation_energy_with_spin_orbit_eV_per_atom": -0.825, "band_gap_with_spin_orbit_eV": 0.0, "states_at_fermi_level_with_spin_orbit_per_eV_per_atom": 1.02, "dimensions_of_bonding": 3, "is_polar": false, "nearest_neighbours_Å": {"Sc–Pd": 2.7, "Sc–Te": 3.0}, "neighbours": {"Sc1": "4 Te at 3.06 Å, 1 Pd at 3.09 Å and 6 Sc (4 at 3.30 and 2 at 3.38 Å)", "Sc2": "2 Pd at 2.70 Å (89° apart), 2 Te at 3.00 Å and 8 Sc (4 at 3.30, 2 at 3.34 and 2 at 3.38 Å)", "Pd": "9 Sc (6 at 2.70 and 3 at 3.09 Å)", "Te": "9 Sc (3 at 3.00 and 6 at 3.06 Å)"}, "shortest_distances_of_other_pairs_Å": {"Pd–Pd": 3.78}, "lowest_mixture_of_other_formulas": [{"formula": "Sc2Te", "space_group": "Pnma", "share_of_atoms": 0.667, "formation_energy_eV_per_atom": -0.924, "structure_is_from": "the Materials Project"}, {"formula": "Sc2Pd", "space_group": "Fd-3m", "share_of_atoms": 0.333, "formation_energy_eV_per_atom": -0.662, "structure_is_from": "the Materials Project"}], "energy_above_that_mixture_meV_per_atom": 7}, "notes_on_the_results": {"notes": ["Its moments are too faint for the states to be ranked, so the kind of order isn't decided.", "Through its 4 Te, Sc1 shares edges with 8 Sc, and corners with 16 Sc (Sc–Te–Sc 66 to 142°). Through its 2 Te, Sc2 shares edges with 2 Sc, and corners with 12 Sc (Sc–Te–Sc 66 to 142°). That count leaves out Pd.", "Another structure of this formula, one from the Materials Project in space group Pnma, lies 5 meV per atom below the crystal, which counts as a tie, and its volume is about 4% larger.", "The relaxed crystal is itself among the listed phases, one built by analogy with a form of Sc₆NiTe₂.", "DFT often gives a metal weak moments that the real one lacks, so this one's may not be real."]}, "run_times": {"relaxation_and_ground_state": ["The learned potential PET-MAD, first guess at the structure, which DFT may not use (9 atoms): 11 s on 4 vCPUs (Intel Xeon).", "r²SCAN single point, 10 runs (9 atoms): from 13 s (275 k-points, light settings) to 75 s (637 k-points, spin-polarised) on 4 vCPUs (AMD EPYC), summing to 5.4 min.", "r²SCAN relaxation (9 atoms, 250 k-points, spin-polarised, 5 steps): 25 s on 16 vCPUs (AMD EPYC).", "r²SCAN single point with band energies (9 atoms, 637 k-points, bands at 128 k-points, spin-polarised): 47 s on 16 vCPUs (AMD EPYC).", "r²SCAN single point with density of states (9 atoms, 128 k-points, 1,024-point k-mesh for the density of states, spin-polarised): 19 s on 16 vCPUs (AMD EPYC).", "r²SCAN+SOC single point with density of states (9 atoms, 128 k-points, 1,024-point k-mesh for the density of states): 48 s on 16 vCPUs (AMD EPYC).", "Together these used 59 vCPU-minutes."]}}